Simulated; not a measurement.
{"property": "core-level binding energies and their shifts (XPS)", "surface": "α-cristobalite SiO₂(101) with 4.9 single silanols per nm²", "species": "What this step leaves on the surface.", "step": "Ligand swap with a co-reactant, on α-cristobalite SiO₂(101) with 4.9 single silanols per nm²: first SbCl₃ binds at O–H and loses Cl as HCl; and in this step Sb(SiMe₃)₃ binds to the grafted group, whose Cl leaves with one SiMe₃", "equation": "O–SbCl₂* + Sb(SiMe₃)₃ → O–SbCl(Sb(SiMe₃)₂)* + SiMe₃Cl", "notation": "A star marks what is bound to the surface. The atoms before a grafted atom count the surface's hydrogens that its ligands have taken, and it may be bonded to more. SiMe₃ is trimethylsilyl.", "molecules": ["SbCl₃, antimony trichloride", "Sb(SiMe₃)₃, tris(trimethylsilyl)antimony"], "structure_from": "r²SCAN+rVV10 in our DFT code relaxed it, after a search with a learned potential. In that functional the step's energy is -1.01 eV, where a negative one is downhill. That doesn't show that the step occurs, and the product may have lower forms.", "series": ["Core levels after a step on α-cristobalite SiO₂(101) with 4.9 single silanols per nm²: first MCl₃ binds at O–H and loses Cl as HCl; and in this step Sb(SiMe₃)₃ binds to the grafted group, whose Cl leaves with one SiMe₃, changing the central atom M", "Core levels after a step on α-cristobalite SiO₂(101) with 4.9 single silanols per nm²: first SbL₃ binds at O–H and loses L as HL; and in this step Sb(SiMe₃)₃ binds to the grafted group, whose L leaves with one SiMe₃, changing the ligand L", "Core levels after a step on α-cristobalite SiO₂(101) with 4.9 single silanols per nm²: first SbCl₃ binds at O–H and loses Cl as HCl; and in this step a molecule binds to the grafted group, whose Cl leaves with one SiMe₃, changing the molecule"], "slab": "The slab was cut from the bulk crystal, with two sheets of tetrahedra. Its lowest layers are held at the bulk's places, and their cut bonds are capped with H. Its top was annealed with the learned potential PET-MAD-S 1.6, and r²SCAN+rVV10 then chose among several forms. Here its cell has 64 O, 34 Si, 33 H, 2 Sb, Cl and 6 C in all, on 1.63 nm², which makes 0.61 of the added species per nm².", "definition": "A binding energy is the energy that takes one electron out of that atom's core shell, with the other electrons relaxed and the nuclei held, as in the main line of an X-ray photoelectron spectrum (XPS). It counts from the clean face's vacuum level, with the substrate's own lines held where they are on the clean face, as spectra are aligned in practice. A measured spectrum counts from the sample's Fermi level, and so lies several eV lower, so it's the distances between the lines here, the substrate's included, that compare with one. A shift is this line less the other, so that a positive one is a higher binding energy. Its initial-state part is the change in the depth of the shell's Kohn–Sham level without a hole, and its final-state part is the rest, which is negative where the hole is better screened. Satellites, multiplets and vibrations are left out.", "method": "Plane-wave PAW DFT in VASP 6.6.1, in r²SCAN, HSE06 and PBEsol, all on that one structure, with a cutoff of 450 eV, real-space projectors, Gaussian smearing of 0.05 eV, the Γ point, and the Coulomb kernel cut off across the vacuum. The PAW files are O, Si_GW, H, Sb_d_GW, Cl_GW and C. Each energy is the difference of two self-consistent total energies, with and without the hole (ΔSCF). The hole is spherical and has no spin, and the rest of the core is frozen. The runs have no spin. The electron leaves the slab. Our own classical correction turns the thin slab, with a hole in every cell, into a thick solid with one hole. It treats the hole as a charge in a layered dielectric (after Komsa and Pasquarello, Phys. Rev. Lett. 110, 095505, 2013), whose permittivity is the slab's own answer to a field in r²SCAN. With a hole the bands' fillings are held, with few or no empty bands, so VASP's warnings of too few bands and of their order are expected. The energy is minimised until a step gains under 3 meV, or for at most 16 steps (twice, if those still gain over 30), in PBEsol from the ground state's orbitals, and then in each other functional from the last one's. That aims at the state which grows out of the ground state, though where the hole pulls an empty level down, electrons can drift into it. Charges are Bader's, from critic2, and count the hole's own. They're only a rough guide to a shift, since a hole makes its atom's basin swell, and the border between two atoms of one element moves easily. So a species' gain of Bader electrons overstates what the hole draws from the slab, most of all where its atom is bonded to the surface. A bond here is a distance within about 0.4 Å of the sum of two covalent radii. For H that is 0.3 Å, so a line's fragment may be named without an H that bridges to the surface.", "scale": "The calculation gives only differences, so each functional is made to match one measured line of each element, which no shift depends on: Sb 3d5/2 at 528.2 eV from the Fermi level in antimony (as given by the X-Ray Data Booklet), with HSE06 made to match r²SCAN on SbH3 gas instead; Si 2p3/2 at 107.1 eV in SiH4 gas (our estimate from the 107.3 eV that Ozaki et al., 2016 give for Si 2p, which we take for the doublet's centre); Cl 2p3/2 at 207.39 eV in HCl gas (as given by Beach, 1985); C 1s at 290.84 eV in CH4 gas (as given by Wang and Chong, 2025); O 1s at 539.9 eV in H2O gas (as given by Ozaki et al., 2016). ", "known_errors": "Our lab check was on OH, water and small molecules on oxides, half of them on TiO₂. r²SCAN missed 14 measured shifts between two lines of one element in one sample by 0.30 eV on average, or 11% of their mean size (HSE06 by 0.31 eV and PBEsol by 0.29 eV), and by 1.1 at most, and had the right sign in 14 of the 14 of 0.2 eV or more. It missed 4 distances between lines of unlike elements by 0.34 eV on average, or 0.16% (HSE06 by 0.26 eV and PBEsol by 0.53 eV), and by 0.5 at most. That met our own marks. It had no case like this one, with such a species on this sort of substrate, so these values' errors may be larger. The scale of Sb is set in a metallic crystal, and carries over to other materials less well. On such scales r²SCAN's binding energies of gases were off from measurements by -0.1 to +0.1 eV for Sn, -1.2 to -0.3 eV for Ti, -1.1 to -0.3 eV for Cr, +0.3 to +0.4 eV for Fe and +0.2 to +0.9 eV for Co (at most 0.3%), and no other element was tested. A distance between such a line and another element's has that error too, and shifts between like compounds should be surer. On the molecules by which we chose the PAW files, r²SCAN's shifts differed on average from those of all-electron PySCF, whose whole core relaxes, by 0.01 eV for Sb (0%; 3 molecules; 0.03 eV in the final-state part alone), 0.18 eV for Si (7%; 6 molecules; 0.11 eV in the final-state part alone), 0.09 eV for Cl (3%; 7 molecules; 0.03 eV in the final-state part alone), 0.05 eV for C (1%; 10 molecules; 0.03 eV in the final-state part alone) and 0.03 eV for O (2%; 8 molecules; 0.05 eV in the final-state part alone). In tests on a few insulators and semiconductors, a line moved by 0.03 eV on average and 0.16 at most with the holes twice as far apart, at the same coverage (21 holes, in PBEsol); by 0.03 eV on average and 0.10 at most with a thicker slab (9 holes, in PBEsol); by 0.01 eV on average and 0.08 at most with a finer k-mesh (15 holes, in PBEsol); by 0.03 eV on average and 0.13 at most with a cutoff of 600 eV and exact projectors (9 holes, in r²SCAN). Between our thin slabs of one compound, the distance of the substrate's own lines from each other varies by up to about 0.4 eV (0.7 in SrTiO₃). No shift of a surface species from a free molecule was checked against measurements, and such a one also has the error of the face's vacuum level. The lines are for this coverage, and include the field of the species in the other cells. In three PBEsol tests outside metals, a quarter of the coverage moved a line by 0.14 to 0.37 eV, or 14 to 27% of the species' change to the vacuum level. A line also depends on its structure: bonds 0.02 Å shorter moved one molecule's Hf 4f by 0.22 eV.", "substrate": {"about": "Its own lines are of a hole on one atom near the clean slab's middle, which is only 4 Å under its outermost atoms, moved by their initial-state shifts to the mean of that element's atoms there.", "binding_energy_eV": {"Si 2p3/2": {"r²SCAN": 108.64, "HSE06": 108.69, "PBEsol": 108.4}, "O 1s": {"r²SCAN": 537.97, "HSE06": 537.95, "PBEsol": 537.94}}, "electronic_permittivity_in_the_slab's_middle_in_r²SCAN": 2.2, "change_of_the_vacuum_level_from_the_clean_face's_in_r²SCAN_eV": -0.59}, "lines": [{"line": "Sb 3d5/2", "atom": "Sb1", "which_is": "Sb in C6H18ClSb2Si2, bonded to Cl and Sb, and to O of the surface", "atoms_like_it_with_itself": 1, "bond_lengths_ang": {"Cl": [2.44], "Sb": [2.84], "surface O": [1.96]}, "height_over_the_clean_face's_outermost_heavy_atom_ang": 1.2, "doubt": "Its energy was slow to settle, probably as electrons drifted into a level that the hole pulls down. So every functional's value may include some or all of that transfer, and a measured line may be split, or lie higher. ", "binding_energy_eV": {"r²SCAN": 535.46, "HSE06": 535.56, "PBEsol": 535.43}, "in_r²SCAN": {"bader_charge_without_and_with_the_hole_e": [1.32, 1.41], "species'_gain_of_bader_electrons_with_the_hole": 0.21, "correction_for_the_hole's_images_already_included_eV": 2.26}}, {"line": "Si 2p3/2", "atom": "Si2", "which_is": "Si in C6H18ClSb2Si2, bonded to 3 C and Sb", "atoms_like_it_with_itself": 2, "bond_lengths_ang": {"C": [1.86, 1.87, 1.87], "Sb": [2.59]}, "height_over_the_clean_face's_outermost_heavy_atom_ang": 2.7, "doubt": "Its energy was slow to settle, probably as electrons drifted into a level that the hole pulls down. So every functional's value may include some or all of that transfer, and a measured line may be split, or lie higher. ", "binding_energy_eV": {"r²SCAN": 105.44, "HSE06": 105.48, "PBEsol": 105.51}, "shifts": [{"from": "the substrate's own line", "eV": {"r²SCAN": -3.21, "HSE06": -3.21, "PBEsol": -2.89}, "initial-state_part_in_r²SCAN_eV": -2.06, "final-state_part_in_r²SCAN_eV": -1.15}, {"from": "free Sb(SiMe3)3's Si bonded to 3 C and Sb", "eV": {"r²SCAN": 0.09, "HSE06": 0.1, "PBEsol": 0.11}, "initial-state_part_in_r²SCAN_eV": 0.62, "final-state_part_in_r²SCAN_eV": -0.53}], "in_r²SCAN": {"bader_charge_without_and_with_the_hole_e": [2.33, 1.28], "species'_gain_of_bader_electrons_with_the_hole": 0.09, "range_of_the_like_atoms'_initial-state_shifts_from_this_one_eV": [0.0, 0.17], "correction_for_the_hole's_images_already_included_eV": 2.32}}, {"line": "Cl 2p3/2", "atom": "Cl3", "which_is": "Cl in C6H18ClSb2Si2, bonded to Sb", "atoms_like_it_with_itself": 1, "bond_lengths_ang": {"Sb": [2.44]}, "height_over_the_clean_face's_outermost_heavy_atom_ang": 2.2, "doubt": "Its energy was slow to settle, probably as electrons drifted into a level that the hole pulls down. So every functional's value may include some or all of that transfer, and a measured line may be split, or lie higher. ", "binding_energy_eV": {"r²SCAN": 204.3, "HSE06": 204.28, "PBEsol": 204.37}, "in_r²SCAN": {"bader_charge_without_and_with_the_hole_e": [-0.62, 0.05], "species'_gain_of_bader_electrons_with_the_hole": 0.13, "correction_for_the_hole's_images_already_included_eV": 2.27}}, {"line": "C 1s", "atom": "C4", "which_is": "C in C6H18ClSb2Si2, bonded to 3 H and Si", "atoms_like_it_with_itself": 6, "bond_lengths_ang": {"H": [1.09, 1.09, 1.09], "Si": [1.87]}, "height_over_the_clean_face's_outermost_heavy_atom_ang": 4.3, "doubt": "Its energy was slow to settle, probably as electrons drifted into a level that the hole pulls down. So every functional's value may include some or all of that transfer, and a measured line may be split, or lie higher. ", "binding_energy_eV": {"r²SCAN": 289.52, "HSE06": 289.54, "PBEsol": 289.57}, "shifts": [{"from": "free Sb(SiMe3)3's C bonded to 3 H and Si", "eV": {"r²SCAN": 0.0, "HSE06": 0.01, "PBEsol": 0.0}, "initial-state_part_in_r²SCAN_eV": 0.51, "final-state_part_in_r²SCAN_eV": -0.51}], "in_r²SCAN": {"bader_charge_without_and_with_the_hole_e": [-0.72, -1.41], "species'_gain_of_bader_electrons_with_the_hole": 0.09, "range_of_the_like_atoms'_initial-state_shifts_from_this_one_eV": [-0.32, 0.23], "correction_for_the_hole's_images_already_included_eV": 2.39}}, {"line": "Sb 3d5/2", "atom": "Sb5", "which_is": "Sb in C6H18ClSb2Si2, bonded to 2 Si and Sb", "atoms_like_it_with_itself": 1, "bond_lengths_ang": {"Si": [2.58, 2.59], "Sb": [2.84]}, "height_over_the_clean_face's_outermost_heavy_atom_ang": 2.1, "doubt": "Its energy was slow to settle, probably as electrons drifted into a level that the hole pulls down. So every functional's value may include some or all of that transfer, and a measured line may be split, or lie higher. ", "binding_energy_eV": {"r²SCAN": 533.24, "HSE06": 533.3, "PBEsol": 533.32}, "shifts": [{"from": "free Sb(SiMe3)3's Sb bonded to 3 Si", "eV": {"r²SCAN": 0.29, "HSE06": 0.32, "PBEsol": 0.28}, "initial-state_part_in_r²SCAN_eV": 1.04, "final-state_part_in_r²SCAN_eV": -0.75}], "in_r²SCAN": {"bader_charge_without_and_with_the_hole_e": [-0.46, -0.65], "species'_gain_of_bader_electrons_with_the_hole": 0.14, "correction_for_the_hole's_images_already_included_eV": 2.3}}, {"line": "O 1s", "atom": "O6", "which_is": "surface O bonded to Si, and to Sb of the species", "atoms_like_it_with_itself": 1, "bond_lengths_ang": {"Si": [1.6], "species Sb": [1.96]}, "height_over_the_clean_face's_outermost_heavy_atom_ang": -0.4, "doubt": "Its energy was slow to settle, probably as electrons drifted into a level that the hole pulls down. So every functional's value may include some or all of that transfer, and a measured line may be split, or lie higher. ", "binding_energy_eV": {"r²SCAN": 536.69, "HSE06": 536.65, "PBEsol": 536.73}, "shifts": [{"from": "the substrate's own line", "eV": {"r²SCAN": -1.28, "HSE06": -1.3, "PBEsol": -1.21}, "initial-state_part_in_r²SCAN_eV": -0.33, "final-state_part_in_r²SCAN_eV": -0.95}], "in_r²SCAN": {"bader_charge_without_and_with_the_hole_e": [-1.48, -0.87], "correction_for_the_hole's_images_already_included_eV": 2.19}}], "agreement_of_the_functionals": {"shifts_whose_sign_they_agree_on": 3, "shifts_whose_sign_they_disagree_on": 0, "other_shifts_within_0.1_eV_of_zero_in_one_or_more": 2, "their_mean_span": "0.10 eV, or 10% of the shifts' mean size"}, "clean_face's_top_atoms'_binding_energies_in_r²SCAN_eV": ["O bonded to H and Si, 0.3 Å deep: 538.52", "Si bonded to 4 O, 1.4 Å deep: 108.74", "O bonded to 2 Si, 1.3 Å deep: 538.13", "Si bonded to 4 O, 1.8 Å deep: 108.64", "O bonded to 2 Si, 1.9 Å deep: 538.04", "Si bonded to 4 O, 2.3 Å deep: 108.73", "O bonded to 2 Si, 2.9 Å deep: 537.98", "Si bonded to 4 O, 2.9 Å deep: 108.63"], "structure": {"about": "In Å, with z along the outward normal. The atoms with lines are numbered, and the rest of the species and the slab's nearest atoms follow.", "cell_ang": [[12.857, 0.0, 0.0], [-2.052, 12.692, 0.0], [0.0, 0.0, 25.0]], "atoms": ["Sb1 0.00 0.00 0.00", "Si2 -1.98 -3.40 1.49", "Cl3 -2.16 0.56 0.98", "C4 -2.60 -2.55 3.03", "Sb5 0.42 -2.68 0.84", "O6 -0.92 -0.51 -1.65", "C 3.21 -1.32 2.62", "Si 1.47 -1.88 3.05", "C 1.52 -3.31 4.25", "C 0.54 -0.44 3.82", "H 3.73 -0.95 3.52", "H 3.80 -2.14 2.21", "H 3.20 -0.52 1.89", "H 0.52 -3.65 4.51", "H 2.06 -4.16 3.84", "H 2.02 -3.01 5.18", "H 1.01 -0.16 4.76", "H 0.54 0.44 3.17", "H -0.50 -0.70 4.02", "C -3.05 -3.02 0.01", "C -1.85 -5.24 1.79", "H -2.64 -1.47 2.91", "H -3.62 -2.90 3.24", "H -1.99 -2.79 3.90", "H -4.06 -3.41 0.15", "H -3.13 -1.94 -0.15", "H -2.64 -3.46 -0.90", "H -2.84 -5.64 2.03", "H -1.18 -5.47 2.62", "H -1.49 -5.76 0.90", "Si -0.98 -1.26 -3.06", "O -0.39 -0.25 -4.19", "O -6.36 -3.45 -1.10", "O -1.26 -4.99 -2.54", "O -2.49 -1.70 -3.44", "O -0.12 -2.64 -3.08", "O -2.88 -6.69 -1.20", "H -1.81 2.54 -0.83", "H 2.21 -3.72 -0.95", "H -2.52 -7.57 -1.05", "O -3.84 -5.11 -3.01", "O 2.64 -0.43 -1.21", "O -4.98 -1.82 -2.56", "Si -2.54 -5.98 -2.63", "H 2.92 -1.35 -1.17", "Si 0.37 1.18 -4.10", "H -7.03 -4.13 -0.97", "O 1.54 1.16 -2.98", "H -4.52 1.96 -0.80", "O -0.98 2.94 -1.09", "O -3.83 0.50 -3.13", "O -0.64 2.37 -3.70", "Si -6.24 -2.82 -2.59"]}, "run_times": ["the ground state of a slab in VASP, in PBEsol and then r²SCAN and then HSE06, with its answer to a field (140 atoms): 4,205 s on 16 vCPUs (AMD EPYC).", "a core hole of a slab in VASP, in PBEsol and then r²SCAN and then HSE06, 6 runs (140 atoms): 1,824 to 2,554 s each on 16 vCPUs (AMD EPYC, Intel Xeon)."]}